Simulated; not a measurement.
{"formula": "Cs2Pd3S4", "space_group": "Fmmm", "property": "electric field gradients and quadrupole couplings", "method": {"name": "r²SCAN+rVV10", "program": "dft", "known_error": "In our tests on 74 crystals, 83 quadrupole couplings of various elements lay typically 10% from the measured ones, and within 25% four times in five, though small ones can be far off."}, "notes": ["The gradients are for atoms at rest. Vzz is the tensor's principal value of largest size. A coupling is the size of eQVzz/h, for the isotope's tabulated quadrupole moment Q (Stone, IAEA, INDC(NDS)-0833, 2021). A site's number counts its element's sites in the structure's order.", "The remaining notes are on the crystal's structure and ground state.", "The gap in r²SCAN+rVV10 is typically 20 to 30% too narrow, by our tests."], "caution": "Some of these results are doubtful; see the notes after them.", "structure": {"cell": {"a": 6.281, "b": 10.658, "c": 13.931}, "sites": [["Cs", "8i", 0, 0, 0.3388], ["Pd", "4a", 0, 0, 0], ["Pd", "8e", 0.25, 0.25, 0], ["S", "16m", 0, 0.1681, 0.1096]], "relaxed_in": "r²SCAN+rVV10", "starting_structure": "a measured one from the Crystallography Open Database"}, "values": {"sites": {"Cs": {"Vzz_1e21_V_per_m2": -6.22, "asymmetry": 0.07, "isotope": "133Cs", "quadrupole_coupling_size_MHz": 0.516, "highest_NQR_line_MHz": 0.111}, "Pd1": {"Vzz_1e21_V_per_m2": null}, "Pd2": {"Vzz_1e21_V_per_m2": null}, "S": {"Vzz_1e21_V_per_m2": -1.66, "asymmetry": 0.32, "Vzz_axis": "along c", "isotope": "33S", "quadrupole_coupling_size_MHz": 2.78, "highest_NQR_line_MHz": 1.41}}}, "ground_state": {"method": "r²SCAN+rVV10", "program": "dft", "energy_above_hull_meV_per_atom": 0, "magnetic_order": "none"}, "notes_on_the_results": {"notes": ["In 10²¹ V/m², Vzz comes out as +4.99 (asymmetry 0.44) at Pd1 and +5.16 (asymmetry 0.72) at Pd2. That isn't given as a value, since it's what is left of large parts that cancel, on which our codes have disagreed.", "By Löwdin's projections, S's p orbital along the axis of Vzz holds 1.54 electrons, and the two across it 1.50 each on average. These counts move charge from anions to cations, so they compare only between sites with like neighbours, and to about 0.03 electron. In our tests an imbalance of under 0.2 electron followed the gradient poorly.", "The remaining notes are on the crystal's structure and ground state.", "The crystal's relaxation began in space group C2/m with 9 atoms in the primitive cell, and ended within 0.03 Å of the higher symmetry of space group Fmmm."]}, "run_times": {"this_property": ["r²SCAN+rVV10 single point with electric field gradients (9 atoms, 180 k-points): 16 s on 4 vCPUs (AMD EPYC).", "r²SCAN+rVV10 single point (9 atoms, 180 k-points): 29 s on 4 vCPUs (AMD EPYC).", "Together these used 3.0 vCPU-minutes."]}}